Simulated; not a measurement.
{"formula": "Li2CaGeO4", "space_group": "I-42m", "property": "point defect", "of": {"defect": "N on O's site"}, "method": {"name": "HSE06 supercell at one k-point, with the atoms held where r²SCAN left them after a search in PBEsol, and corrected for its size", "program": "VASP 6.6.1, with our DFT code for the band gap and the permittivities, and pydefect 0.10.1 for the correction"}, "notes": ["Charges from +1 to −1 were calculated, in a supercell of 64 atoms whose images lie 9.8 Å apart. There, at one mean-value k-point, away from Γ, VASP relaxed eleven defect structures with PBEsol, and then, with r²SCAN, the best at each charge that the defect held. A relaxation stops, often at its first step in the second functional, once it is predicted to gain under 4 meV more in the first or 8 meV in the second, and that gain is counted. One that runs out of steps may have up to 50 meV left. The size correction (after Kumagai and Oba) uses a static permittivity of 8.2 to 12.1 by axis.", "Each charge's spin was chosen at a k-point that splits degenerate levels, and in PBEsol unless another came close there, so a higher one may be the true one. Only the nearest neighbours are listed, so longer bonds may be left out.", "The remaining notes are on the crystal's structure and ground state.", "The gap in r²SCAN is typically 20 to 30% too narrow, by our tests."], "caution": "Some of these results are doubtful; see the notes after them.", "structure": {"cell": {"a": 5.124, "c": 6.583}, "sites": [["Li", "4d", 0, 0.5, 0.25], ["Ca", "2a", 0, 0, 0], ["Ge", "2b", 0, 0, 0.5], ["O", "8i", 0.2019, 0.2019, 0.3508]], "relaxed_in": "r²SCAN", "starting_structure": "a measured one from the Crystallography Open Database"}, "values": {"host_band_gap_eV": 6.17, "stable_charges": [1, 0, -1], "transition_levels": [{"charges": "+1/0", "above_valence_band_eV": 1.43, "below_conduction_band_eV": 4.75}, {"charges": "0/-1", "above_valence_band_eV": 2.79, "below_conduction_band_eV": 3.38}]}, "ground_state": {"method": "r²SCAN", "program": "our DFT code", "energy_above_hull_meV_per_atom": 0, "magnetic_order": "none"}, "notes_on_the_results": {"notes": ["VASP then ran HSE06 on three of the defect's structures and on the perfect cell, with the atoms held. Those are the states that were stable in r²SCAN or might become so, and the hybrid hasn't tested any other charge. The valence-band top is the perfect cell's highest level, moved by r²SCAN's step from its k-point to the true top, and the gap of 6.2 eV is HSE06's by our DFT code.", "As the Fermi level rises through the gap, the defect's charge goes from +1 to 0, then −1. (+1/0) lies 1.43 eV above the valence-band top and 4.75 eV below the conduction-band bottom. (0/−1) lies 2.79 eV above the valence-band top and 3.38 eV below the conduction-band bottom.", "Counting from the valence-band top, the study from r²SCAN's energies, in the same gap, has (+1/0) at 1.45 eV; (0/−1) at 2.83 eV.", "At a charge of −1, it has 1 Ge at 1.77 Å, 2 Li at 1.95 Å and 2 Ca at 2.31 to 2.54 Å, where O had 1 Ge at 1.76 Å, 2 Li at 1.96 Å and 2 Ca at 2.37 to 2.73 Å. At a charge of 0, with one unpaired electron and 77% of the atoms' spin on one N, it has 1 Ge at 1.83 Å, 2 Li at 2.06 Å and 2 Ca at 2.46 to 2.63 Å, where O had 1 Ge at 1.76 Å, 2 Li at 1.96 Å and 2 Ca at 2.37 to 2.73 Å. At a charge of +1, with two unpaired electrons and 79% of the atoms' spin on one N, it has 1 Ge at 1.89 Å, 2 Li at 2.17 Å and 1 Ca at 2.50 Å, where O had 1 Ge at 1.76 Å, 2 Li at 1.96 Å and 1 Ca at 2.37 Å.", "HSE06 often makes so wide a gap too narrow, by a few tenths of an eV or, in the widest, by over 2 eV, so levels may lie further from one edge or both than is given, and one just inside the true gap may be missed."], "on_the_method": {"known_error": "Only two deep acceptors' levels were checked, which were 0.06 and 0.13 eV deeper than measured."}}, "run_times": {"this_property": ["Our DFT code, r²SCAN single point (8 atoms, 5×5×5 k-mesh): 5 s on 4 vCPUs (AMD EPYC).", "Our DFT code, HSE06 single point with band energies (8 atoms, 75 k-points, bands at 3 k-points): 18 s on 16 vCPUs (AMD EPYC).", "Our DFT code, r²SCAN single point with band energies (8 atoms, 6×6×6 k-mesh, bands at 4 k-points): 7 s on 4 vCPUs (AMD EPYC).", "Our DFT code, r²SCAN DFPT Γ-point phonons, permittivity and Born charges with their ground state (8 atoms, 5×5×5 k-mesh, further k-points of its own for the field's response): 22 s on 4 vCPUs (AMD EPYC).", "pydefect, finite-size charge corrections, 12 runs: 2 s each on 4 vCPUs, summing to 24 s.", "Its runs, timed or not, include those on the perfect crystal, and the semilocal search for the defect's structures."]}}